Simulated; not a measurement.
{"formula": "InCrBr2Cl", "space_group": "P4/mmm", "property": "relaxed structure and formation energy", "method": {"name": "r²SCAN+U+rVV10 (U = 1 eV on Cr)", "program": "dft", "known_error": "On oxides and halides with a U in our tests, it missed measured formation enthalpies by 0.03 eV per atom and volumes by 2% on average. Its competing phases and elements may have used any of our builds. Put on one zero, their energies agreed within 0.13 meV per atom in nine of ten, but about one magnetic run in fifty ended in another state."}, "notes": ["A learned potential took the relaxation's first steps, and DFT finished it. No distortion of lower symmetry was looked for, except any that an order of spins or orbitals brings, so the crystal may be unstable against one.", "The hull is built from a list of measured and predicted phases of these elements, in the same method. Most of those were relaxed by a learned potential and then loosely by DFT, which in a few left the potential's cell as it was.", "The energies of the metals with a U, and of O₂, F₂ and Cl₂, each have a shift that is fitted to measured formation enthalpies.", "The states at the Fermi level are averaged over about 0.1 eV.", "The formation energy is relative to fcc In, Cr's fitted energy, solid Br₂ and Cl₂'s fitted energy.", "Our list of phases has no other structure of this formula, so none was compared.", "r²SCAN+U+rVV10 can choose the wrong magnetic order, or give one to a crystal that really has none."], "caution": "Some of these results are doubtful; see the notes after them.", "values": {"formation_energy_eV_per_atom": -0.938, "energy_above_hull_meV_per_atom": 52, "band_gap_eV": 0.0, "states_at_fermi_level_per_eV_per_atom": 0.17, "unenhanced_sommerfeld_coefficient_mJ_per_K2_per_mol_of_atoms": 0.39, "density_g_per_cm3": 4.51, "volume_Å3_per_atom": 26.65, "magnetic_order": "ferromagnetic", "kind_of_order_is_decided_in_this_method": true, "net_moment_μB_per_formula_unit": 4.0, "dimensions_of_bonding": 3, "is_polar": false, "nearest_neighbours_Å": {"Cr–Cl": 2.41, "Cr–Br": 2.63, "In–Br": 3.57}, "neighbours": {"In": "8 Br at 3.57 Å [distorted InBr₈ cube]", "Cr": "2 Cl at 2.41 Å and 4 Br at 2.63 Å [CrCl₂Br₄ octahedron]", "Br": "2 Cr at 2.63 Å (180° apart) and 4 In at 3.57 Å", "Cl": "2 Cr at 2.41 Å (180° apart)"}, "shortest_distances_of_other_pairs_Å": {"In–Cl": 3.72}, "lowest_mixture_of_other_formulas": [{"formula": "InBr", "space_group": "Cmcm", "share_of_atoms": 0.4, "formation_energy_eV_per_atom": -0.741, "structure_is_from": "the Materials Project"}, {"formula": "CrBr2", "space_group": "C2/m", "share_of_atoms": 0.3, "formation_energy_eV_per_atom": -0.964, "structure_is_from": "the Materials Project"}, {"formula": "CrCl2", "space_group": "Pnnm", "share_of_atoms": 0.3, "formation_energy_eV_per_atom": -1.346, "structure_is_from": "the Materials Project"}], "energy_above_that_mixture_meV_per_atom": 52}, "structure": {"cell": {"a": 5.255, "c": 4.826}, "sites": [["In", "1a", 0, 0, 0], ["Cr", "1d", 0.5, 0.5, 0.5], ["Br", "2e", 0, 0.5, 0.5], ["Cl", "1c", 0.5, 0.5, 0]], "relaxed_in": "r²SCAN+U+rVV10 (U = 1 eV on Cr)", "before_relaxation": {"source": "a calculated one from the Alexandria database", "space_group": "P4/mmm", "cell": {"a": 5.311, "c": 4.864}, "sites": [["In", "1a", 0, 0, 0], ["Cr", "1d", 0.5, 0.5, 0.5], ["Br", "2e", 0, 0.5, 0.5], ["Cl", "1c", 0.5, 0.5, 0]]}}, "notes_on_the_results": {"notes": ["Through its 8 Br, In shares faces with 2 In, edges with 4 In and 8 Cr, and corners with 8 In. Through its 4 Br and 2 Cl, Cr shares edges with 8 In, and corners with 6 Cr (Cr–Cl/Br–Cr 180°).", "The Cr ions lie on a symmetry axis and, by a rough count from the net moment, may have their d level partly filled, and no run started from a Jahn–Teller distortion that alternates from ion to ion. So r²SCAN+U+rVV10 could have missed a gap that needs such a distortion, or an order of the orbitals or charges.", "Occupations of the d shells' natural orbitals, out of 1 for each spin, with U = 1 eV on Cr: Cr, majority 0.99 × 3, 0.75, 0.58 and minority 0.13, 0.11, 0.05 × 2, 0.04.", "The electrons with a U may settle in several states, and this is the lowest that a search found in this cell.", "The crystal comes out as a metal with its U, which suits insulators: a U favours moments, and an order of charges or orbitals that would open a gap can be missed."]}, "run_times": {"relaxation_and_ground_state": ["The learned potential PET-OMat, first guess at the structure, which DFT may not use (5 atoms): 9 s on 4 vCPUs (AMD EPYC).", "r²SCAN+U+rVV10 single point, 10 runs (spin-polarised): from 6 s (5 atoms, 36 k-points, light settings) to 17 s (10 atoms, 100 k-points, light settings) on 4 vCPUs (Intel Xeon), summing to 1.8 min.", "r²SCAN+U+rVV10 single point, 3 runs (spin-polarised, light settings): from 6 s to 10 s (both of those: 10 atoms, 128 k-points) on 16 vCPUs (Intel Xeon), summing to 25 s.", "r²SCAN+U+rVV10 search for the lowest filling of the orbitals, 2 runs (5 atoms, 3×3×3 k-mesh, spin-polarised, light settings): 9 to 33 s each on 4 vCPUs (Intel Xeon).", "r²SCAN+U+rVV10 relaxation, 4 runs (spin-polarised): from 11 s (5 atoms, 288 k-points, 5 steps) to 28 s (10 atoms, 384 k-points, 4 steps) on 16 vCPUs (Intel Xeon), summing to 69 s.", "r²SCAN+U+rVV10 single point with band energies (5 atoms, 640 k-points, bands at 168 k-points, spin-polarised): 12 s on 16 vCPUs (Intel Xeon).", "r²SCAN+U+rVV10 single point with band energies, 2 runs (5 atoms, 640 k-points, spin-polarised): 17 s (bands at 13 k-points) and 20 s (bands at 17 k-points) on 4 vCPUs (Intel Xeon).", "Together these used 41 vCPU-minutes."]}}